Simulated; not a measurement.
{"material": "amorphous As₃₂Ge₂₂Se₃₀Te₁₆", "family": "infrared chalcogenide glasses", "design": {"base": "As", "second": "Te", "second_percent": 16, "third": "Se", "third_percent": 30, "fourth": "Ge", "fourth_percent": 22}, "nominal_atomic_percent": {"As": 32.0, "Ge": 22.0, "Se": 30.0, "Te": 16.0}, "method": "One cell of this glass, which learned potentials quenched from the melt and DFT then relaxed. One cell's values scatter about the glass's. The melts were cooled under a load, which was chosen to bring six trial glasses near their measured densities. So fast a quench leaves more disorder than a real glass has, and the composition may really crystallise or unmix. VASP then calculated the cells in r²SCAN+rVV10 at one k-point, without spin. A cell counts as relaxed if no force is over 0.15 eV/Å. A learned potential proposes how the ions follow a strain or a field, and directions in which it slides are pinned. That can leave one cell's modulus a fifth too high. The moduli are Voigt's averages, an upper bound. Neighbours are counted within 0.4 Å of the sum of their covalent radii but not across four-membered rings, and their means are over the atoms. The mean bond length averages each kind of bond's median. The formation energy is from the elements' crystals and molecules, whose runs had their own cutoff and k-meshes, with no correction. The electrons' responses are plain r²SCAN's. The spectrum is of independent electrons on a finer mesh, with the empty bands raised by HSE06's shift. Tauc's line is fitted where α is 100,000 to 400,000 per cm. The index is at 1550 nm, from that spectrum alone. The index leaves out the defects' absorption, below the Tauc gap or under 0.25 eV in r²SCAN. A nearly gapless cell's index can be a fifth from the others'.", "check_against_measurements": {"summary": "Against measurements on chalcogenide films and glasses, this method's mean error, and its root-mean-square error in a change, were: density 3% low and 4% (32 cases, and 1 with no value); Young's modulus 14% low and 20% (32 cases); index 7% high and 11% (18 cases); dielectric constant κ 4% high and 24% (8 cases, and 2 with no value); Tauc gap 22% low and 29% (27 cases). Over amorphous materials of all sorts, they were 1% high and 2% for 50 bond lengths, and 1% high and 13% for 53 coordination numbers. Between like materials the Tauc gap did no better than predicting no change. There were too few cases to judge dielectric constant κ. No formation energy or thermal conductivity was compared.", "properties": {"density": {"bar": "met", "least_change_taken_as_resolved": "10%"}, "Young's modulus": {"bar": "missed, with an error in a change of 20%, against a bar of 13% and 44% for predicting no change", "least_change_taken_as_resolved": "22%"}, "refractive index": {"bar": "missed, with an error in a change of 11%, against a bar of 3.5% and 22% for predicting no change", "least_change_taken_as_resolved": "13%"}, "mean bond length": {"bar": "missed, with an error in a change of 2.7% among films, against a bar of 2% and 22% for predicting no change", "least_change_taken_as_resolved": "4%"}, "mean coordination number": {"bar": "missed, with an error in a change of 13% (15% among films), against a bar of 10% and 69% for predicting no change", "least_change_taken_as_resolved": "17%"}}, "failed": {"Tauc gap, between like materials": "an error in a change of 29%, against a bar of 9% and 24% for predicting no change"}}, "atoms_in_the_cell": {"As": 32, "Ge": 22, "Se": 30, "Te": 16}, "density_g_per_cm3": 4.688, "youngs_modulus_gpa": 16.211, "mean_coordination": 2.78, "mean_bond_length_angstrom": 2.49, "formation_energy_ev_per_atom": -0.025, "bulk_modulus_gpa": 15.086, "shear_modulus_gpa": 6.136, "failures": [], "structure_from_the_learned_potential": {"cubic_cell_side_angstrom": 14.367, "positions_angstrom": {"As": [[1.656, 2.769, 10.495], [3.1, 0.86, 7.968], [13.024, 2.797, 13.343], [6.88, 5.605, 2.845], [10.53, 8.479, 6.936], [1.317, 12.232, 0.388], [0.708, 7.941, 9.021], [5.618, 6.484, 0.932], [2.998, 4.534, 7.561], [11.55, 9.645, 3.044], [4.685, 11.694, 0.657], [9.657, 10.947, 3.944], [9.846, 12.703, 2.21], [13.814, 13.699, 8.421], [2.861, 12.043, 2.336], [4.164, 8.017, 2.162], [1.538, 5.842, 12.323], [9.988, 2.578, 0.991], [1.352, 2.658, 8.026], [3.245, 12.684, 13.253], [4.932, 9.646, 5.56], [1.03, 8.242, 11.559], [10.585, 2.553, 12.945], [12.19, 6.672, 13.544], [3.052, 0.731, 10.447], [5.731, 9.58, 3.186], [10.747, 11.813, 5.971], [13.802, 1.707, 11.276], [3.385, 0.06, 2.504], [6.941, 7.875, 12.126], [5.159, 1.962, 5.07], [5.076, 2.159, 13.535]], "Ge": [[7.374, 12.474, 10.424], [12.387, 13.168, 4.583], [13.609, 5.033, 12.434], [11.969, 1.734, 2.267], [10.838, 6.067, 6.839], [2.623, 8.95, 6.137], [7.651, 10.812, 7.628], [1.171, 13.536, 10.258], [11.183, 5.93, 10.197], [12.943, 8.452, 12.021], [6.039, 7.509, 5.853], [1.129, 0.974, 2.992], [0.541, 10.393, 8.747], [3.518, 0.453, 0.047], [8.218, 0.043, 12.637], [3.82, 9.438, 0.211], [6.028, 5.328, 9.44], [7.4, 14.154, 4.926], [13.662, 7.159, 5.195], [11.318, 4.936, 3.471], [2.545, 3.69, 1.107], [4.654, 2.709, 7.389]], "Se": [[7.313, 1.598, 14.176], [1.505, 3.331, 3.21], [4.875, 3.217, 1.355], [7.467, 7.795, 0.114], [1.596, 7.294, 4.699], [12.666, 9.154, 6.095], [12.481, 3.014, 4.198], [7.781, 0.472, 10.367], [9.86, 4.825, 8.608], [2.031, 11.349, 10.377], [6.748, 3.332, 8.386], [7.325, 12.224, 12.824], [13.126, 5.38, 6.666], [1.856, 2.143, 13.807], [3.041, 8.148, 8.341], [7.567, 2.166, 5.037], [13.293, 4.856, 10.086], [10.53, 0.111, 13.233], [8.869, 13.25, 6.669], [10.246, 4.93, 1.37], [10.612, 0.233, 3.666], [12.892, 6.625, 3.006], [6.858, 5.453, 11.68], [10.236, 5.868, 12.383], [9.545, 5.249, 5.012], [9.095, 11.102, 9.615], [3.686, 5.057, 9.82], [5.204, 13.974, 5.765], [13.763, 0.44, 1.409], [14.276, 13.964, 12.246]], "Te": [[13.125, 11.689, 2.584], [12.196, 1.177, 9.264], [4.994, 5.377, 4.711], [4.381, 8.577, 12.165], [7.808, 7.943, 3.857], [10.369, 9.643, 0.602], [7.276, 13.235, 2.532], [1.695, 6.112, 0.566], [1.214, 9.632, 0.268], [11.549, 8.464, 9.721], [6.993, 7.522, 8.262], [12.201, 10.697, 13.194], [1.301, 11.157, 6.346], [5.474, 11.777, 8.898], [12.614, 11.512, 9.265], [0.12, 0.264, 5.308]]}}, "structure_relaxed_by_dft": {"cubic_cell_side_angstrom": 14.386, "positions_angstrom": {"As": [[1.438, 2.702, 10.486], [3.049, 0.813, 7.975], [13.291, 2.796, 13.352], [6.799, 5.449, 2.819], [10.178, 8.5, 6.848], [1.432, 12.27, 0.316], [0.654, 7.828, 9.074], [5.632, 6.421, 0.84], [3.097, 4.522, 7.592], [12.218, 9.943, 3.157], [4.787, 11.593, 0.599], [10.095, 10.925, 4.007], [10.145, 12.652, 2.196], [14.035, 13.352, 8.255], [2.961, 12.058, 2.267], [4.147, 7.9, 2.126], [1.593, 5.826, 12.304], [10.076, 2.642, 0.939], [1.355, 2.701, 7.977], [3.41, 12.657, 13.2], [4.822, 9.483, 5.574], [1.041, 8.207, 11.598], [10.831, 2.634, 12.974], [12.286, 6.604, 13.61], [2.994, 0.766, 10.436], [5.711, 9.466, 3.232], [10.932, 12.048, 6.041], [13.566, 1.697, 11.117], [3.519, 0.063, 2.422], [6.98, 7.806, 12.103], [5.043, 1.906, 4.999], [5.254, 2.145, 13.54]], "Ge": [[7.594, 12.756, 10.539], [12.46, 13.504, 4.668], [13.687, 5.021, 12.401], [12.036, 1.924, 2.288], [10.56, 6.108, 6.947], [2.445, 8.857, 6.102], [7.503, 11.244, 7.581], [1.16, 13.509, 10.266], [11.11, 5.866, 10.301], [12.914, 8.413, 12.029], [5.864, 7.289, 5.885], [1.257, 0.921, 3.143], [0.553, 10.293, 8.884], [3.673, 0.421, 14.366], [8.459, 0.151, 12.947], [3.813, 9.369, 0.18], [6.106, 5.176, 9.469], [7.373, 14.057, 4.757], [13.342, 7.293, 5.27], [10.924, 5.008, 3.596], [2.546, 3.641, 1.047], [4.662, 2.611, 7.383]], "Se": [[7.415, 1.615, 0.117], [1.714, 3.312, 3.237], [4.886, 3.206, 1.319], [7.499, 7.78, 0.063], [1.268, 7.285, 4.672], [12.461, 9.21, 6.391], [12.442, 3.292, 4.18], [8.258, 0.689, 10.672], [9.745, 4.751, 8.752], [2.136, 11.324, 10.372], [6.77, 3.172, 8.356], [7.535, 12.357, 12.927], [12.85, 5.457, 6.692], [1.981, 2.086, 13.72], [2.975, 8.051, 8.3], [7.44, 2.05, 4.679], [13.217, 4.802, 10.071], [10.759, 0.216, 13.613], [8.895, 13.416, 6.562], [9.868, 5.009, 1.483], [10.618, 0.362, 3.611], [12.163, 6.985, 3.206], [6.946, 5.353, 11.711], [10.29, 5.795, 12.549], [9.205, 5.055, 5.258], [9.024, 11.192, 9.536], [3.78, 4.981, 9.862], [5.155, 13.846, 5.544], [13.925, 0.812, 1.392], [14.228, 13.998, 12.182]], "Te": [[13.357, 12.232, 2.533], [12.371, 0.902, 7.98], [4.772, 5.249, 4.591], [4.406, 8.494, 12.145], [7.725, 7.758, 3.953], [10.757, 9.695, 0.867], [7.472, 12.829, 2.512], [1.604, 6.044, 0.551], [1.203, 9.657, 0.223], [11.404, 8.383, 9.846], [6.942, 7.374, 8.25], [12.258, 10.726, 13.191], [1.154, 11.077, 6.416], [5.579, 12.529, 9.006], [12.692, 11.444, 9.466], [14.246, 0.824, 5.533]]}}, "run_times": ["melt and quench on a learned NEP in LAMMPS, and an anneal on PET-MAD-S 1.6, 6 runs (100 atoms): 700 to 2,111 s each on 4 vCPUs (AMD EPYC, Intel Xeon).", "r²SCAN+rVV10 relaxation in VASP, 6 runs (100 atoms): 373 to 1,325 s each on 16 vCPUs (AMD EPYC, Intel Xeon).", "r²SCAN response to a field in VASP, 4 runs (100 atoms): 2,409 to 3,172 s each on 16 vCPUs (AMD EPYC).", "r²SCAN+rVV10 force constants in VASP, 4 runs (100 atoms): 401 to 738 s each on 16 vCPUs (AMD EPYC, Intel Xeon).", "r²SCAN+rVV10 elastic constants in VASP, 5 runs (100 atoms): 657 to 1,302 s each on 16 vCPUs (AMD EPYC, Intel Xeon).", "HSE06 levels in VASP, 4 runs (100 atoms): 167 to 545 s each on 16 vCPUs (AMD EPYC, Intel Xeon).", "r²SCAN optical spectrum in VASP, 4 runs (100 atoms): 524 to 1,512 s each on 16 vCPUs (AMD EPYC).", "r²SCAN+rVV10 elastic constants in VASP, with no result: 1,259 s on 16 vCPUs (AMD EPYC)."]}